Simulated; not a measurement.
{"formula": "Sm2Zn(SO4)2(TeO3)2", "space_group": "P-1", "property": "electric field gradients and quadrupole couplings", "method": {"name": "r²SCAN", "program": "our DFT code", "known_error": "In our tests on 74 crystals, 83 quadrupole couplings of various elements lay typically 10% from the measured ones, and within 25% four times in five, though small ones can be far off."}, "notes": ["The gradients are for atoms at rest. Vzz is the tensor's principal value of largest size. A coupling is the size of eQVzz/h, for the isotope's tabulated quadrupole moment Q (Stone, IAEA, INDC(NDS)-0833, 2021). A site's number counts its element's sites in the structure's order.", "Spin–orbit coupling is left out, which can move the gradients at and beside Te. In our tests it moved some heavy elements' by next to nothing, and Bi's in Bi₂Se₃ by over half.", "Any hyperfine field from the 4f moments of Sm is left out.", "The remaining notes are on the crystal's structure and ground state.", "Sm is calculated as trivalent, with its 4f electrons held in the core, so their moment and levels are left out. Its PAW file is pslibrary's, regenerated with an added f projector that was set by agreement with VASP.", "Sm's empty 4f level may really lie below the conduction band, and narrow the gap.", "The gap in r²SCAN is usually too narrow, unless a real 4f level lies inside it.", "The ground state's values with spin–orbit coupling are our DFT code's without it, plus the changes that VASP finds in r²SCAN, since our DFT code can't add it with our PAW files that hold 4f electrons in the core."], "caution": "Some of these results are doubtful; see the notes after them.", "structure": {"cell": {"a": 5.314, "b": 7.912, "c": 8.184, "alpha": 64.3, "beta": 73.12, "gamma": 85.99}, "sites": [["Sm", "2i", 0.0834, 0.2507, 0.5168], ["Zn", "1a", 0, 0, 0], ["Te", "2i", 0.4815, 0.7312, 0.1573], ["S", "2i", 0.2312, 0.7521, 0.7529], ["O", "2i", 0.0964, 0.5918, 0.7591], ["O", "2i", 0.1256, 0.774, 0.929], ["O", "2i", 0.1786, 0.9205, 0.5893], ["O", "2i", 0.2497, 0.9241, 0.1628], ["O", "2i", 0.2542, 0.5647, 0.3911], ["O", "2i", 0.2813, 0.1908, 0.7543], ["O", "2i", 0.4835, 0.2707, 0.281]], "relaxed_in": "r²SCAN", "starting_structure": "a calculated one from the Materials Project"}, "values": {"sites": {"Sm": {"Vzz_1e21_V_per_m2": null}, "Zn": {"Vzz_1e21_V_per_m2": 4.44, "asymmetry": 0.99, "isotope": "67Zn", "quadrupole_coupling_size_MHz": 13.1, "highest_NQR_line_MHz": 3.47}, "Te": {"Vzz_1e21_V_per_m2": -49.0, "asymmetry": 0.15}, "S": {"Vzz_1e21_V_per_m2": 1.99, "asymmetry": 0.61, "isotope": "33S", "quadrupole_coupling_size_MHz": 3.33, "highest_NQR_line_MHz": 1.77}, "O1": {"Vzz_1e21_V_per_m2": 12.7, "asymmetry": 0.13, "isotope": "17O", "quadrupole_coupling_size_MHz": 7.89, "highest_NQR_line_MHz": 2.36}, "O2": {"Vzz_1e21_V_per_m2": 13.6, "asymmetry": 0.15, "isotope": "17O", "quadrupole_coupling_size_MHz": 8.45, "highest_NQR_line_MHz": 2.52}, "O3": {"Vzz_1e21_V_per_m2": 13.1, "asymmetry": 0.17, "isotope": "17O", "quadrupole_coupling_size_MHz": 8.12, "highest_NQR_line_MHz": 2.42}, "O4": {"Vzz_1e21_V_per_m2": 10.2, "asymmetry": 0.19, "isotope": "17O", "quadrupole_coupling_size_MHz": 6.31, "highest_NQR_line_MHz": 1.88}, "O5": {"Vzz_1e21_V_per_m2": 9.99, "asymmetry": 0.04, "isotope": "17O", "quadrupole_coupling_size_MHz": 6.18, "highest_NQR_line_MHz": 1.85}, "O6": {"Vzz_1e21_V_per_m2": 9.95, "asymmetry": 0.54, "isotope": "17O", "quadrupole_coupling_size_MHz": 6.16, "highest_NQR_line_MHz": 1.76}, "O7": {"Vzz_1e21_V_per_m2": 13.5, "asymmetry": 0.09, "isotope": "17O", "quadrupole_coupling_size_MHz": 8.38, "highest_NQR_line_MHz": 2.51}}}, "ground_state": {"method": "r²SCAN", "program": "our DFT code", "energy_above_hull_meV_per_atom": 0, "magnetic_order_without_4f_moments": "none"}, "notes_on_the_results": {"notes": ["In 10²¹ V/m², Vzz comes out as −4.43 (asymmetry 0.79) at Sm. That isn't given as a value, since the 4f electrons are frozen as a round shell, which leaves out their own gradient.", "Where the asymmetry is near 1, Vzz's sign and axis say little."]}, "run_times": {"this_property": ["Our DFT code, r²SCAN single point with electric field gradients (21 atoms, 140 k-points): 15 s on 16 vCPUs (AMD EPYC)."]}}